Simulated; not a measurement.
{"formula": "EuCdSn", "space_group": "P6_3mc", "property": "surface energy and work function", "of": {"face": "(1 0 -1 0)", "terminations": ["CdSn, with CdSn at 1.43 Å beneath it as cut", "2 Eu, with CdSn at 1.43 Å beneath it as cut"]}, "method": {"name": "r²SCAN on a slab", "program": "dft", "known_error": "In our r²SCAN tests on four faces of Fe and Ni, work functions were 0.25 to 1.0 eV too low, and Fe's mean surface energy matched measurement; other magnets' are untested."}, "notes": ["The slab was started in the crystal's magnetic order, and no other was tried at the face.", "The surface stress is rough: in our test on one face of a metal, it went from 0.8 to 1.9 N/m with the mesh and the thickness.", "The moments are sizes, for each element's outermost atoms, however deep those lie. Each is within a sphere whose radius is about 0.4 of its atom's shortest bond, so a change in that bond at the face changes the value by that alone.", "The cut breaks 15.5 Eu–Cd (3.26 to 3.69 Å), 15.5 Eu–Sn (3.30 to 3.64 Å) and 5.2 Cd–Sn (2.93 Å) bonds per nm², for the two new faces together.", "The slab's two sides differ, so its energy and stress are their means, and any pair of numbers is in the order of the terminations.", "The slab is bare and stoichiometric. A learned potential (PET-OMat) chose its cut and starting positions, from which r²SCAN relaxed it, with its middle held. A reconstruction may have been missed, and no other thickness was tried.", "The values leave out spin–orbit coupling.", "The remaining notes are on the crystal's structure and ground state.", "r²SCAN puts Eu's filled 4f levels too high, which narrows the gap of a compound of divalent Eu or closes it, and its volume can be 5% too small.", "r²SCAN can choose the wrong magnetic order in a metal."], "structure": {"cell": {"a": 4.94, "c": 7.853}, "sites": [["Eu", "2a", 0, 0, 0], ["Cd", "2b", "1/3", "2/3", 0.2022], ["Sn", "2b", "1/3", "2/3", 0.7889]], "relaxed_in": "r²SCAN", "starting_structure": "a calculated one from the Materials Project", "slab": {"atoms": 18, "thickness_A": 12.8, "surface_cell": {"a": 4.94, "b": 7.85, "gamma": 90.0}}}, "values": {"mean_surface_energy_J_per_m2": 1.04, "work_function_eV": [4.26, 2.3], "mean_tensile_surface_stress_averaged_over_directions_N_per_m": 0.2, "outer_atoms_move_out_from_slab_middle_A": [{"Cd": -0.19, "Sn": -0.09}, {"Eu": {"least": -0.32, "greatest": -0.14}}], "moment_within_spheres_of_topmost_atoms_μB": [{"Eu": 6.85}, {"Eu": 6.93}], "their_moment_within_spheres_in_the_crystal_μB": [{"Eu": 6.89}, {"Eu": 6.89}]}, "ground_state": {"method": "r²SCAN", "program": "dft", "energy_above_hull_meV_per_atom": 0, "magnetic_order": "ferromagnetic"}, "notes_on_the_results": {"notes": ["Another cut of this face gives 0.97 J/m².", "The remaining notes are on the crystal's structure and ground state.", "Spin–orbit coupling takes the ground state's density of states at the Fermi level from 0.14 to 0.38 per eV per atom."]}, "run_times": {"this_property": ["The learned potential PET-OMat, first guess at the structure, which DFT may not use (6 atoms): 8 s on 4 vCPUs (AMD EPYC).", "The learned potential PET-OMat, screening and relaxations of candidate slabs, 3 runs (at most 96 atoms): from 32 s (1 face) to 5.7 min (12 faces) on 16 vCPUs, summing to 7.4 min.", "r²SCAN relaxation in a fixed cell, 5 runs (spin-polarised, cell with vacuum): from 31 s (12 atoms, 64 k-points, 4 steps) to 8.3 min (36 atoms, 16 k-points, 7 steps) on 16 vCPUs (AMD EPYC), summing to 14 min.", "r²SCAN single point, 7 runs (spin-polarised): from 27 s (12 atoms, 121 k-points, cell with vacuum) to 6.7 min (36 atoms, 36 k-points, cell with vacuum) on 16 vCPUs (AMD EPYC), summing to 17 min.", "r²SCAN single point, 2 runs (6 atoms, spin-polarised): 47 s (1,089 k-points) and 4.0 min (1,232 k-points) on 4 vCPUs (AMD EPYC).", "Together these used 11 vCPU-hours.", "These runs were for 5 cuts of its faces together."]}}